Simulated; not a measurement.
{"formula": "C9H4Ag2N2O3", "space_group": "C2/c", "property": "spin–orbit splittings at the band edges", "method": {"name": "r²SCAN with spin–orbit coupling", "program": "dft", "known_error": "In our tests on 11 semiconductors with no atom heavier than tellurium, r²SCAN's split-off energies were typically 5% under the measured ones (in Carrier and Wei, arXiv:cond-mat/0403409), while its gaps are usually too narrow, and its spin splittings have had only one test against measurement (Sakano et al., arXiv:1205.3005)."}, "notes": ["The bands, and so the gap, were made self-consistent with spin–orbit coupling, with no atom moved.", "The crystal has an inversion, which with time reversal keeps every level twofold, so no band's spins are split.", "Coordinates of k are in the reciprocal axes of the conventional cell.", "The remaining notes are on the crystal's structure and ground state.", "r²SCAN+rVV10 puts Cu's and Ag's filled d levels too high, so such a compound's gap is typically 0.6 to 1.1 eV too narrow, and can close."], "caution": "The crystal's structure or ground state is in some doubt; see the notes after the results.", "values": {"r²SCAN_gap_without_the_coupling_eV": 1.76, "r²SCAN_gap_with_the_coupling_eV": 1.74, "valence_top_at": "Γ", "conduction_bottom_at": "zone-boundary point k = (0, 1, 0)", "valence_spin_splitting_meV": 0, "valence_spin_splitting_coefficient_α_eV_Å": 0, "conduction_spin_splitting_meV": 0, "conduction_spin_splitting_coefficient_α_eV_Å": 0}, "structure": {"cell": {"a": 13.42, "b": 22.439, "c": 7.23, "beta": 112.33}, "sites": [["Ag", "4a", 0, 0, 0], ["Ag", "4e", 0, 0.1034, 0.25], ["Ag", "8f", 0.1731, 0.0378, 0.8471], ["C", "8f", 0.0251, 0.3793, 0.5117], ["C", "8f", 0.0368, 0.318, 0.5484], ["C", "8f", 0.0718, 0.4083, 0.0051], ["C", "8f", 0.109, 0.4137, 0.4988], ["C", "8f", 0.1352, 0.2916, 0.5782], ["C", "8f", 0.1392, 0.047, 0.5171], ["C", "8f", 0.2079, 0.079, 0.4893], ["C", "8f", 0.2072, 0.3864, 0.5262], ["C", "8f", 0.2199, 0.325, 0.5687], ["O", "8f", 0.0448, 0.1878, 0.077], ["O", "8f", 0.1148, 0.1054, 0.0288], ["O", "8f", 0.1244, 0.1854, 0.865], ["N", "8f", 0.0947, 0.1608, 0.9867], ["N", "8f", 0.1484, 0.4333, 0.0109], ["H", "8f", 0.0291, 0.2913, 0.9452], ["H", "8f", 0.099, 0.4611, 0.4702], ["H", "8f", 0.1448, 0.2445, 0.6128], ["H", "8f", 0.2025, 0.1953, 0.4028]], "relaxed_in": "r²SCAN+rVV10", "starting_structure": "a measured one from the Crystallography Open Database"}, "ground_state": {"method": "r²SCAN+rVV10", "program": "dft", "energy_above_hull_meV_per_atom": 589, "magnetic_order": "none"}, "notes_on_the_results": {"notes": ["Without the coupling, neither edge is a threefold level that lies clear of the other bands, so no split-off energy is given.", "The remaining notes are on the crystal's structure and ground state.", "The crystal's relaxation moved far from the starting structure."]}, "run_times": {"this_property": ["r²SCAN single point, 2 runs (80 atoms): 8 s (12 k-points) and 51 s (45 k-points) on 16 vCPUs.", "r²SCAN single point with band energies, 2 runs (80 atoms, 12 k-points): 20 s (bands at 20 k-points) and 32 s (bands at 51 k-points) on 16 vCPUs (AMD EPYC).", "r²SCAN+SOC single point with band energies (80 atoms, 12 k-points, with a search for the band edges over many further k-points): 36 s on 16 vCPUs (AMD EPYC).", "Together these used 39 vCPU-minutes."]}}